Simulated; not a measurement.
{"formula": "Ca5Al2P6", "space_group": "Pbam", "property": "point defect", "of": {"defect": "C on P's site", "site": ["P", "4g", 0.1592, 0.8134, 0]}, "method": {"name": "r²SCAN supercell at one k-point, searched from several starting structures in PBEsol, corrected for its size, and set against HSE06's band edges", "program": "VASP 6.6.1, with our DFT code for the band edges and the permittivity, and pydefect 0.10.1 for the correction", "known_error": "Twenty-four acceptors' levels were 0.26 eV from measured ones on average, and mostly too deep; formation energies were 0.5 eV off for Schottky and Frenkel pairs, nearly all in halides, and a like calculation of neutral oxygen vacancies was 0.8 eV off."}, "notes": ["Charges from +1 to −1 were calculated, in a supercell of 78 atoms whose images lie 11.1 Å apart. There, at one mean-value k-point, away from Γ, VASP relaxed twelve defect structures with PBEsol, and then, with r²SCAN, the best at each charge that the defect held. A relaxation stops, often at its first step in the second functional, once it is predicted to gain under 4 meV more in the first or 8 meV in the second, and that gain is counted. One that runs out of steps may have up to 50 meV left. The size correction (after Kumagai and Oba) uses a static permittivity of 14.8 to 16.6 by axis. Of three sites it is on the one that is lowest at a charge of −1, by 0.18 and 0.67 eV in PBEsol. Its other charges were started only there, and on another site its levels may differ.", "Only the nearest neighbours are listed, so longer bonds may be left out."], "caution": "Some of these results are doubtful; see the notes after them.", "values": {"host_band_gap_eV": 1.19, "stable_charges": [0, -1], "further_charges_may_be_stable": true, "transition_levels": [{"charges": "0/-1", "above_valence_band_eV": null, "below_conduction_band_eV": null}], "formation_energy_with_fermi_level_at_valence_band_top_eV": {"0": null, "-1": 3.46}, "formation_energy_with_fermi_level_in_mid_gap_eV": 2.86, "growth_for_these_energies": {"favours_the_defect": "most", "chemical_potentials_from_elements_at_0_K_eV": {"C": 0.0, "P": -0.57}, "in_equilibrium_with": ["the phases into which the crystal would decompose, in its place", "elemental C", "solid CaP from the Materials Project", "solid Ca₃Al₂P₄ from the Materials Project", "solid Ca₃AlP₃ (structure by analogy)"]}}, "structure": {"cell": {"a": 11.111, "b": 12.765, "c": 4.026}, "sites": [["Ca", "2a", 0, 0, 0], ["Ca", "4g", 0.0891, 0.2536, 0], ["Ca", "4g", 0.1782, 0.5101, 0], ["Al", "4h", 0.1707, 0.7115, 0.5], ["P", "4g", 0.1592, 0.8134, 0], ["P", "4h", 0.0139, 0.4121, 0.5], ["P", "4h", 0.1594, 0.1008, 0.5]], "relaxed_in": "r²SCAN", "starting_structure": "a calculated one from the Alexandria database"}, "ground_state": {"method": "r²SCAN", "program": "our DFT code", "energy_above_hull_meV_per_atom": 12, "magnetic_order": "none"}, "notes_on_the_results": {"notes": ["Aligned by the mean electrostatic potential, HSE06's valence-band top lies 0.26 eV below r²SCAN's, and its conduction-band bottom 0.13 eV above r²SCAN's, whose gap is 0.81 eV with the supercell's settings. Unless it is said below, a deep level stays put while those edges move, so its depth changes by that edge's shift.", "The level (0/−1) isn't settled: at a charge of 0, the search for a trapped hole found only one that has at most a quarter of its orbital on any one atom, and whose depth this method can't give. It isn't known whether the defect can turn positive.", "At a charge of −1, it has 2 Al at 1.97 Å and 2 Ca at 2.69 to 2.83 Å, where P had 2 Al at 2.40 Å and 2 Ca at 2.89 Å.", "These energies put the crystal 12 meV per atom above its competing phases of other formulas, which is within the functional's error, so it is taken as level with them, which narrows the chemical potentials' range or fixes them.", "These further numbers aren't settled. A state at a charge of 0 isn't counted, since a carrier might trap itself more deeply. If it is counted, then by r²SCAN's own states, at +1, 0 and −1, (0/−1) lies 1.70 eV inside the valence band. At a charge of 0 the search for a trapped hole found one that is bound by 0.20 eV, but only 12% of it lies on its leading atom. The distortion that traps the hole costs 0.24 eV, so that its light would peak at 0.75 eV.", "These numbers aren't settled, and are only for information. With the Fermi level at the valence-band top, the formation energy came out at 3.42 eV or less at a charge of 0. A bound isn't a run's energy, but that of the next charge with a weakly bound carrier added.", "With the Fermi level at the valence-band top, the formation energy is 4.28 eV at a charge of +1. By these runs that charge is never stable, and in a larger cell the defect may not keep it.", "The remaining notes are on the crystal's structure and ground state.", "At its size, the gap in r²SCAN is typically 20 to 40% too narrow, by our tests, and can be under half the real one."]}, "run_times": {"this_property": ["Our DFT code, r²SCAN single point (26 atoms, 20 k-points): 8 s on 4 vCPUs (AMD EPYC).", "Our DFT code, HSE06 single point with band energies (26 atoms, 32 k-points, bands at 2 k-points): 3.2 min on 32 vCPUs (AMD EPYC).", "Our DFT code, r²SCAN single point with band energies (26 atoms, 63 k-points, bands at 4 k-points): 7 s on 16 vCPUs (AMD EPYC).", "Our DFT code, r²SCAN DFPT Γ-point phonons, permittivity and Born charges with their ground state (26 atoms, 48 k-points, 144-point k-mesh for the density and further k-points of its own for the field's response): 5.3 min on 16 vCPUs (AMD EPYC).", "pydefect, finite-size charge corrections, 21 runs: 2 to 4 s each on 4 vCPUs (AMD EPYC), summing to 54 s.", "Its runs, timed or not, include those on the perfect crystal, and any on an element, but not those behind its hull of competing phases."]}}